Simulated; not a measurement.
{"formula": "Co3MnS4", "space_group": "P-43m", "property": "band gap and magnetic moments under pressure", "method": {"name": "r²SCAN, from cells of slightly less and more volume with the shape and atoms relaxed, at 0 K", "program": "dft", "known_error": "In our tests of r²SCAN on nine mostly stiff crystals without moments, the gap's dE/d ln V was on average 1.0 eV from the measured one and its dE/dP 7 meV per GPa, though a soft crystal's error per GPa can be many times that, and those tests say nothing of a magnet's slopes."}, "notes": ["The remaining notes are on the crystal's structure and ground state.", "r²SCAN's large moments can open a gap in a chalcogenide or pnictide of Fe, Co or Ni that is really a metal, as FeSe is, though a real gap may also be over twice as wide.", "r²SCAN can choose the wrong magnetic order, or give one to a crystal that really has none."], "structure": {"cell": {"a": 5.367}, "sites": [["Co", "3c", 0, 0.5, 0.5], ["Mn", "1b", 0.5, 0.5, 0.5], ["S", "4e", 0.2562, 0.2562, 0.2562]], "relaxed_in": "r²SCAN", "starting_structure": "a calculated one from the Alexandria database"}, "values": {"gap_slope_with_pressure_meV_per_GPa": -79.4, "gap_slope_with_log_volume_eV": 3.1, "least_direct_gap_slope_with_log_volume_eV": 4.62, "log_moment_slope_with_log_volume": 0.45, "hydrostatic_bulk_modulus_GPa": 39.0}, "ground_state": {"method": "r²SCAN", "program": "dft", "energy_above_hull_meV_per_atom": 132, "band_gap_eV": 0.27, "magnetic_order": "ferrimagnetic"}, "notes_on_the_results": {"notes": ["With 1% less and more volume (steps of 0.01 in ln V), and the shape and atoms relaxed, in the same magnetic order, the pressure changes by +0.40 and −0.39 GPa, which is a bulk modulus of 39.0 GPa.", "The r²SCAN gap changes by −31 meV when squeezed and by +31 meV when stretched, so dE/d ln V is 3.10 eV and dE/dP is −79.4 meV per GPa.", "The least direct gap changes by −47 meV when squeezed and by +46 meV when stretched, so its dE/d ln V is 4.62 eV and its dE/dP is −118.4 meV per GPa.", "The integral of the spin density's size, which is 1.38 μB per atom, changes by −0.46% when squeezed and by +0.44% when stretched, so d ln m/d ln V is 0.45. The net moment doesn't change."]}, "run_times": {"this_property": ["r²SCAN relaxation in a fixed cell, 3 runs (8 atoms, 256 k-points, spin-polarised): from 19 s (1 step) to 31 s (3 steps) on 4 vCPUs (AMD EPYC), summing to 80 s.", "r²SCAN single point with band energies, 3 runs (8 atoms, 256 k-points, bands at 49 k-points, spin-polarised): 22 to 27 s each on 4 vCPUs (AMD EPYC), summing to 71 s.", "Together these used 10 vCPU-minutes."]}}